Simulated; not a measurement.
{"material": "amorphous Hf₈₇Zr₁₃ oxide", "family": "amorphous high-κ oxides", "design": {"base": "Hf", "second": "Zr", "second_percent": 13, "third": null, "third_percent": 0, "fourth": null, "fourth_percent": 0, "nitrogen": 0}, "nominal_atomic_percent": {"Hf": 29.0, "O": 66.67, "Zr": 4.33}, "method": "One cell of this glass, which learned potentials quenched from the melt and DFT then relaxed. One cell's values scatter about the glass's. Springs kept the hot anions from pairing. So fast a quench leaves more disorder than a real glass has, and the composition may really crystallise or unmix. VASP then calculated the cells in r²SCAN+rVV10 at one k-point, without spin. A cell counts as relaxed if no force is over 0.15 eV/Å. A learned potential proposes how the ions follow a strain or a field, and directions in which it slides are pinned. That can leave one cell's modulus a fifth too high. The moduli are Voigt's averages, an upper bound. Neighbours are counted within 1.32 times the cation's usual distance to its three nearest anions, and their means are over the cations. The mean bond length averages each kind of bond's median. The formation energy is from the elements' crystals and molecules, whose runs had their own cutoff and k-meshes, with no correction. The electrons' responses are plain r²SCAN's. The spectrum is of independent electrons on a finer mesh, with the empty bands raised by HSE06's shift. Tauc's line is fitted where α is 30,000 to 200,000 per cm, and no gap is given where it ends well below the cells' lowest transitions. The index is at 633 nm, from ε∞ in a finite field, with that spectrum's dispersion.", "check_against_measurements": {"summary": "Against measurements on dense films and bulk glasses of oxides and oxynitrides, this method's mean error, and its root-mean-square error in a change, were: density 1% low and 5% (45 cases); Young's modulus 18% low and 21% (29 cases); index 1% high and 3% (34 cases); dielectric constant κ 3% low and 37% (76 cases); Tauc gap 13% low and 23% (31 cases, and 1 with no value). Over amorphous materials of all sorts, they were 1% high and 2% for 50 bond lengths, and 1% high and 13% for 53 coordination numbers. No formation energy or thermal conductivity was compared.", "properties": {"density": {"bar": "met", "least_change_taken_as_resolved": "12%"}, "Young's modulus": {"bar": "missed, with an error in a change of 21% (23% among films), against a bar of 11% and 64% for predicting no change", "least_change_taken_as_resolved": "26%"}, "refractive index": {"bar": "missed, with an error in a change of 4.1% among films, against a bar of 3.5% and 19% for predicting no change", "least_change_taken_as_resolved": "7%"}, "dielectric constant κ": {"bar": "missed, with an error in a change of 37% (45% among films), against a bar of 15% and 90% for predicting no change", "least_change_taken_as_resolved": "57%"}, "Tauc gap": {"bar": "missed, with an error in a change of 23%, against a bar of 9% and 39% for predicting no change", "least_change_taken_as_resolved": "26%"}, "mean bond length": {"bar": "missed, with an error in a change of 2.7% among films, against a bar of 2% and 22% for predicting no change", "least_change_taken_as_resolved": "4%"}, "mean coordination number": {"bar": "missed, with an error in a change of 13% (15% among films), against a bar of 10% and 69% for predicting no change", "least_change_taken_as_resolved": "17%"}}}, "atoms_in_the_cell": {"Hf": 29, "O": 66, "Zr": 4}, "density_g_per_cm3": 9.436, "youngs_modulus_gpa": 171.638, "mean_coordination": 6.636, "mean_bond_length_angstrom": 2.12, "formation_energy_ev_per_atom": -3.739, "static_dielectric_constant": 22.732, "refractive_index": 2.154, "tauc_gap_ev": 5.269, "bulk_modulus_gpa": 150.852, "shear_modulus_gpa": 65.492, "electronic_dielectric_constant": 4.5, "hse06_gap_between_levels_at_gamma_ev": 5.305, "failures": [], "structure_from_the_learned_potential": {"cubic_cell_side_angstrom": 10.53, "positions_angstrom": {"Hf": [[2.956, 8.508, 7.836], [6.06, 9.76, 6.69], [1.466, 0.635, 6.468], [4.953, 9.989, 2.928], [1.096, 10.519, 3.146], [1.421, 0.523, 10.28], [5.214, 9.604, 10.115], [5.601, 6.229, 7.086], [10.025, 8.374, 1.202], [0.192, 3.052, 8.244], [8.133, 0.252, 1.347], [7.005, 2.765, 6.555], [8.76, 0.645, 8.549], [3.434, 4.921, 9.458], [0.057, 6.056, 8.703], [2.8, 7.606, 0.956], [0.654, 4.666, 1.021], [8.779, 0.801, 4.893], [7.421, 7.831, 3.908], [3.357, 7.928, 4.673], [5.627, 4.947, 3.882], [6.825, 3.463, 9.568], [10.431, 8.305, 6.302], [6.079, 6.229, 0.628], [2.696, 4.799, 6.399], [8.722, 5.342, 5.785], [0.735, 6.423, 3.63], [3.97, 1.764, 8.512], [3.773, 2.515, 1.266]], "O": [[6.177, 10.388, 1.275], [3.857, 0.785, 10.402], [2.721, 6.966, 2.919], [5.031, 3.866, 2.338], [7.564, 0.767, 6.636], [7.821, 1.307, 3.091], [7.348, 4.623, 0.671], [10.152, 10.497, 1.71], [1.998, 2.177, 8.988], [10.204, 4.319, 9.841], [10.248, 1.4, 9.746], [3.676, 8.34, 9.676], [2.062, 1.243, 4.528], [9.449, 7.17, 10.033], [5.374, 8.335, 3.99], [10.311, 6.378, 1.823], [6.619, 7.896, 7.495], [8.367, 2.716, 8.406], [7.654, 9.462, 5.003], [1.361, 9.037, 0.445], [3.365, 1.355, 6.651], [4.574, 10.197, 8.123], [8.64, 2.804, 5.465], [6.554, 7.929, 10.276], [6.946, 10.075, 8.772], [3.635, 6.365, 7.873], [9.355, 9.418, 7.628], [1.088, 7.597, 7.844], [10.34, 1.566, 3.78], [4.737, 3.218, 10.126], [4.394, 5.804, 5.383], [7.57, 2.031, 0.424], [5.933, 2.155, 8.201], [4.362, 1.396, 2.86], [1.231, 3.097, 6.331], [2.019, 9.146, 5.982], [8.893, 9.694, 10.239], [3.945, 3.822, 7.662], [4.127, 6.062, 0.527], [10.325, 4.849, 4.66], [4.452, 8.278, 6.402], [6.329, 6.461, 2.598], [2.449, 3.834, 0.513], [9.848, 3.457, 1.975], [6.902, 6.405, 5.293], [5.648, 3.19, 5.132], [10.442, 10.09, 5.191], [0.574, 8.487, 3.031], [5.82, 5.373, 9.152], [4.378, 8.788, 1.389], [1.666, 4.772, 8.239], [9.445, 7.19, 4.772], [2.998, 3.693, 4.699], [3.034, 9.585, 3.505], [9.131, 6.941, 7.343], [9.857, 4.672, 7.322], [1.498, 4.621, 2.888], [5.273, 0.247, 5.069], [1.814, 6.61, 5.423], [8.249, 8.721, 2.231], [10.215, 1.292, 7.175], [1.84, 10.219, 8.353], [7.608, 4.482, 3.787], [7.077, 4.704, 7.068], [1.967, 1.268, 1.615], [1.649, 6.222, 10.351]], "Zr": [[0.896, 3.192, 4.247], [7.983, 3.313, 2.211], [4.063, 1.913, 4.811], [8.136, 8.208, 8.863]]}}, "structure_relaxed_by_dft": {"cubic_cell_side_angstrom": 10.51, "positions_angstrom": {"Hf": [[2.949, 8.485, 7.829], [6.053, 9.725, 6.674], [1.465, 0.634, 6.458], [4.961, 9.978, 2.919], [1.099, 10.487, 3.142], [1.411, 0.522, 10.272], [5.213, 9.577, 10.099], [5.579, 6.214, 7.074], [9.996, 8.358, 1.189], [0.181, 3.045, 8.211], [8.127, 0.267, 1.362], [6.954, 2.76, 6.556], [8.732, 0.641, 8.521], [3.42, 4.903, 9.444], [0.049, 6.046, 8.674], [2.804, 7.59, 0.958], [0.64, 4.654, 1.006], [8.788, 0.812, 4.931], [7.431, 7.803, 3.916], [3.362, 7.916, 4.666], [5.6, 4.959, 3.877], [6.818, 3.465, 9.555], [10.406, 8.268, 6.28], [6.063, 6.221, 0.63], [2.671, 4.792, 6.389], [8.691, 5.269, 5.743], [0.737, 6.403, 3.613], [3.956, 1.749, 8.499], [3.763, 2.515, 1.262]], "O": [[6.168, 10.388, 1.257], [3.834, 0.778, 10.388], [2.727, 6.951, 2.925], [5.055, 3.864, 2.316], [7.535, 0.778, 6.634], [7.818, 1.302, 3.113], [7.348, 4.629, 0.672], [10.16, 10.487, 1.684], [1.985, 2.172, 8.95], [10.168, 4.302, 9.811], [10.227, 1.39, 9.696], [3.671, 8.316, 9.668], [2.065, 1.232, 4.516], [9.436, 7.156, 10.016], [5.391, 8.34, 4.004], [10.282, 6.365, 1.813], [6.607, 7.866, 7.482], [8.343, 2.71, 8.381], [7.664, 9.438, 5.027], [1.361, 9.02, 0.444], [3.36, 1.355, 6.635], [4.557, 10.168, 8.11], [8.599, 2.848, 5.467], [6.551, 7.914, 10.26], [6.929, 10.042, 8.734], [3.608, 6.353, 7.862], [9.353, 9.401, 7.615], [1.082, 7.587, 7.834], [10.318, 1.55, 3.793], [4.728, 3.209, 10.106], [4.361, 5.811, 5.362], [7.559, 2.034, 0.428], [5.917, 2.139, 8.204], [4.364, 1.398, 2.849], [1.237, 3.085, 6.312], [2.036, 9.133, 5.973], [8.861, 9.679, 10.225], [3.946, 3.824, 7.639], [4.108, 6.038, 0.536], [10.332, 4.827, 4.646], [4.451, 8.247, 6.404], [6.329, 6.463, 2.598], [2.427, 3.803, 0.487], [9.829, 3.445, 2.006], [6.866, 6.376, 5.29], [5.627, 3.216, 5.116], [10.437, 10.05, 5.177], [0.575, 8.463, 3.027], [5.8, 5.369, 9.145], [4.4, 8.749, 1.394], [1.652, 4.757, 8.222], [9.411, 7.149, 4.743], [2.995, 3.695, 4.673], [3.044, 9.572, 3.489], [9.111, 6.931, 7.327], [9.844, 4.669, 7.285], [1.517, 4.617, 2.853], [5.272, 0.258, 5.065], [1.789, 6.612, 5.418], [8.242, 8.729, 2.244], [10.163, 1.297, 7.104], [1.829, 10.206, 8.343], [7.601, 4.501, 3.787], [7.059, 4.692, 7.081], [1.962, 1.284, 1.626], [1.638, 6.205, 10.338]], "Zr": [[0.911, 3.182, 4.21], [7.949, 3.315, 2.217], [4.054, 1.911, 4.798], [8.128, 8.187, 8.836]]}}, "run_times": ["melt and quench on the learned potential PET-MAD-S 1.6 (with VASP's single points, to correct its pressure), 6 runs (99 to 102 atoms): 4,209 to 8,141 s each on 4 vCPUs (AMD EPYC, Intel Xeon).", "r²SCAN+rVV10 relaxation in VASP, 6 runs (99 to 102 atoms): 254 to 940 s each on 16 vCPUs (AMD EPYC, Intel Xeon).", "r²SCAN response to a field in VASP, 4 runs (99 to 102 atoms): 921 to 1,186 s each on 16 vCPUs (AMD EPYC, Intel Xeon).", "r²SCAN+rVV10 force constants in VASP, 4 runs (99 to 102 atoms): 488 to 1,059 s each on 16 vCPUs (AMD EPYC, Intel Xeon).", "r²SCAN+rVV10 elastic constants in VASP, 6 runs (99 to 102 atoms): 824 to 1,616 s each on 16 vCPUs (AMD EPYC, Intel Xeon).", "HSE06 levels in VASP, 4 runs (99 to 102 atoms): 226 to 343 s each on 16 vCPUs (AMD EPYC).", "r²SCAN optical spectrum in VASP, 4 runs (99 to 102 atoms): 617 to 1,105 s each on 16 vCPUs (AMD EPYC, Intel Xeon)."]}